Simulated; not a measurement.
{"formula": "La14MgIn", "space_group": "P4/mmm", "property": "surface energy and work function", "of": {"face": "(0 0 1)", "terminations": ["La2MgIn, with 4 La at 2.54 Å beneath it as cut", "4 La, with 4 La at 2.66 Å and 4 La at 5.32 Å beneath it as cut"]}, "method": {"name": "r²SCAN on a slab", "program": "dft", "known_error": "In our r²SCAN tests on four faces of Fe and Ni, work functions were 0.25 to 1.0 eV too low, and Fe's mean surface energy matched measurement; other magnets' are untested."}, "notes": ["The slab was started in the crystal's magnetic order, and no other was tried at the face.", "The surface stress is rough: in our test on one face of a metal, it went from 0.8 to 1.9 N/m with the mesh and the thickness.", "The moments are sizes, for each element's outermost atoms, however deep those lie. Each is within a sphere whose radius is about 0.4 of its atom's shortest bond, so a change in that bond at the face changes the value by that alone.", "The cut breaks 14.6 La–La (3.64 Å), 7.3 La–In (3.63 Å) and 7.3 La–Mg (3.65 Å) bonds per nm², for the two new faces together.", "The slab's two sides differ, so its energy and stress are their means, and any pair of numbers is in the order of the terminations.", "The slab is bare and stoichiometric. A learned potential (PET-OMat) chose its cut and starting positions, from which r²SCAN relaxed it, with its middle held. A reconstruction may have been missed, and no other thickness was tried."], "caution": "Some of these results are doubtful; see the notes after them.", "values": {"mean_surface_energy_J_per_m2": 0.71, "work_function_eV": [2.78, 2.83], "mean_tensile_surface_stress_averaged_over_directions_N_per_m": 0.5, "outer_atoms_move_out_from_slab_middle_A": [{"La": 0.14, "Mg": -0.17, "In": -0.33}, {"La": -0.11}], "moment_within_spheres_of_topmost_atoms_μB": [{"La": 0.61}, {"La": 0.41}], "their_moment_within_spheres_in_the_crystal_μB": [{"La": 0.41}, {"La": 0.2}]}, "structure": {"cell": {"a": 7.4, "c": 10.388}, "sites": [["La", "1a", 0, 0, 0], ["La", "1c", 0.5, 0.5, 0], ["La", "2e", 0, 0.5, 0.5], ["La", "2f", 0, 0.5, 0], ["La", "8r", 0.2515, 0.2515, 0.256], ["Mg", "1b", 0, 0, 0.5], ["In", "1d", 0.5, 0.5, 0.5]], "relaxed_in": "r²SCAN", "starting_structure": "a calculated one from the Alexandria database", "slab": {"atoms": 32, "thickness_A": 20.8, "surface_cell": {"a": 7.4, "b": 7.4, "gamma": 90.0}}}, "ground_state": {"method": "r²SCAN", "program": "dft", "energy_above_hull_meV_per_atom": 21, "magnetic_order": "antiferromagnetic"}, "notes_on_the_results": {"notes": ["Those differ slightly, which adds to the error of any difference between the runs, and can by itself fail a check.", "Another cut of this face gives 0.77 J/m², as the mean of its two sides.", "The remaining notes are on the crystal's structure and ground state.", "Only some starts reach its moments, and DFT often gives such a metal moments that the real one lacks, so this one's may not be real."]}, "run_times": {"this_property": ["The learned potential PET-OMat, first guess at the structure, which DFT may not use (32 atoms): 13 s on 4 vCPUs (AMD EPYC).", "The learned potential PET-OMat, screening and relaxations of candidate slabs, 3 runs (at most 96 atoms): from 41 s (1 face) to 3.0 min (8 faces) on 16 vCPUs (AMD EPYC), summing to 4.7 min.", "r²SCAN relaxation in a fixed cell, with its SCF unconverged (64 atoms, 10 k-points, spin-polarised, cell with vacuum): 3.0 h on 16 vCPUs (Intel Xeon).", "r²SCAN relaxation in a fixed cell (64 atoms, 10 k-points, spin-polarised, cell with vacuum, 4 steps): 7.0 h on 32 vCPUs (Intel Xeon).", "r²SCAN single point (64 atoms, 24 k-points, spin-polarised, cell with vacuum): 19 min on 32 vCPUs (Intel Xeon).", "r²SCAN single point, 7 runs (spin-polarised): from 3.0 min (32 atoms, 256 k-points) to 17 min (64 atoms, 24 k-points, cell with vacuum) on 16 vCPUs, summing to 58 min.", "r²SCAN relaxation in a fixed cell, 4 runs (spin-polarised, cell with vacuum): from 1.8 min (32 atoms, 25 k-points, 4 steps) to 18 min (64 atoms, 10 k-points, 13 steps) on 16 vCPUs (AMD EPYC), summing to 36 min.", "Together these used 311 vCPU-hours.", "These runs were for 5 cuts of its faces together."]}}